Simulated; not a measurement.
{"material": "amorphous Si₀.₈Nb₀.₂O₂.₁ on GaN", "family": "amorphous insulators on GaN and silicon carbide", "design": {"channel": "GaN", "host": "Si", "guest": "Nb", "share": 0.2, "nitrogen": 0}, "what": "one cell of amorphous Si₀.₈Nb₀.₂O₂.₁", "formula": "Nb8O84Si32", "method": "Quenched from the melt with the learned potential PET-MAD, which also gave the vibrations, and relaxed with its cell in r²SCAN (our DFT code). The gap with vibrations is from one snapshot, so its difference from the gap at rest is noisy. A gap is at Γ. It passes over one filled level for every 20 anions, and up to as many empty ones that are spread over fewer than ten atoms. The optical permittivity is from r²SCAN in VASP.", "check_against_measurements": {"summary": "Barriers for holes were compared with 18 photoemission values from three groups, mostly of simple oxides on GaN. A change of insulator within one group's values was 0.63 eV off, against 1.03 eV for predicting no change, but among the metal oxides alone it was hardly better than predicting no change. Barriers for electrons failed the same check (1.6 eV off, no better than no change), and oxynitrides, the interface's own dipole and the other properties are unchecked.", "properties": {"barrier for holes": {"bar": "missed, with an error in a change of 0.63 eV, where 0.5 was allowed and predicting no change gives 1.03", "least_change_taken_as_resolved": "0.65 eV"}}, "failed": {"barrier for electrons": "an error in a change of 1.63 eV, against a bar of 0.50 and 1.60 for predicting no change"}}, "known_limit": "Against 12 measured cases on GaN and SiC, ten of this method's conduction edges were within about 0.8 eV, as often high as low. MgO's was about 3 eV too low, and that of an oxide of Al and Ti 1.5 eV too high. So a change in the barrier for electrons between insulators was no better than predicting none.", "caveats": ["By our own rule, a cell is partly crystallised if its cations' strongest Bragg peak is over half a perfect crystal's. Glassy ones have 0.15 to 0.4 of it, and some lie between.", "The hybrid's gaps of these glasses can miss those of real films by about 2 eV either way. Silica's is 9.9 eV against a measured 8.9 (Afanas'ev and Stesmans, 2000), and MgO's barriers on GaN are 2.3 eV for holes and 0.1 for electrons, against a measured 1.2 and 2.8 (Supardan and colleagues, 2019)."], "quench_ps": 13.8, "partly_crystallised": false, "density_g_cm3": 2.703, "optical_permittivity_zz": 2.538, "gap_ev": {"r2scan": 4.125, "hse06": 5.263, "dielectric_dependent_pbe0": 7.397, "dielectric_dependent_pbe0_with_vibrations": 7.022}, "cations": {"Nb": {"anions_around": 5.625, "median_bond_angstrom": 1.93}, "Si": {"anions_around": 4.062, "median_bond_angstrom": 1.625}}, "largest_force_left_ev_angstrom": 0.039, "structure_from_learned_potential": {"lattice_angstrom": [[12.216, 0.0, 0.0], [0.0, 12.216, 0.0], [0.0, 0.0, 12.216]], "sites_fractional": [["Si", 0.7903, 0.903, 0.0677], ["O", 0.8651, 0.4972, 0.5599], ["O", 0.5019, 0.3716, 0.689], ["O", 0.3677, 0.8683, 0.0182], ["Si", 0.1634, 0.5057, 0.5057], ["Nb", 0.4235, 0.8753, 0.8707], ["O", 0.7485, 0.0194, 0.012], ["O", 0.1085, 0.4931, 0.9257], ["Si", 0.6057, 0.4318, 0.0142], ["Si", 0.9726, 0.8636, 0.2302], ["Si", 0.6196, 0.9807, 0.0364], ["O", 0.4288, 0.8971, 0.6999], ["O", 0.1382, 0.2683, 0.0162], ["O", 0.4296, 0.2336, 0.8872], ["O", 0.0447, 0.2026, 0.406], ["Si", 0.0195, 0.5742, 0.8683], ["Si", 0.7168, 0.2835, 0.5936], ["O", 0.2044, 0.3364, 0.2068], ["Si", 0.3043, 0.6277, 0.239], ["Si", 0.9641, 0.5301, 0.6378], ["O", 0.9377, 0.0143, 0.5397], ["Si", 0.0275, 0.2127, 0.9672], ["O", 0.2353, 0.167, 0.8082], ["O", 0.6055, 0.633, 0.2724], ["O", 0.0346, 0.2212, 0.8345], ["O", 0.7233, 0.3889, 0.0563], ["O", 0.024, 0.0896, 0.0204], ["O", 0.9226, 0.6168, 0.9438], ["O", 0.5919, 0.9933, 0.329], ["O", 0.4613, 0.6859, 0.5856], ["O", 0.9768, 0.7307, 0.2142], ["O", 0.6643, 0.8692, 0.1], ["O", 0.0744, 0.4694, 0.5941], ["Si", 0.2156, 0.237, 0.1202], ["O", 0.6473, 0.7544, 0.6863], ["O", 0.0911, 0.6813, 0.8307], ["O", 0.4109, 0.5637, 0.1915], ["O", 0.7055, 0.8183, 0.3578], ["O", 0.9588, 0.5097, 0.7676], ["Si", 0.9323, 0.2071, 0.311], ["Si", 0.8289, 0.0846, 0.5014], ["O", 0.7189, 0.6685, 0.8852], ["O", 0.504, 0.357, 0.0521], ["O", 0.9789, 0.5189, 0.3434], ["Si", 0.142, 0.2453, 0.7592], ["Si", 0.8148, 0.6856, 0.9762], ["O", 0.0726, 0.9278, 0.1697], ["Nb", 0.1463, 0.1442, 0.4949], ["Nb", 0.8952, 0.5982, 0.2192], ["Si", 0.0167, 0.934, 0.468], ["O", 0.7986, 0.4555, 0.2526], ["O", 0.5649, 0.8602, 0.5094], ["O", 0.2721, 0.1834, 0.4191], ["O", 0.8434, 0.8152, 0.9833], ["O", 0.8121, 0.1901, 0.5834], ["Nb", 0.3274, 0.671, 0.517], ["O", 0.2902, 0.7861, 0.8356], ["O", 0.8627, 0.9116, 0.1759], ["Si", 0.3978, 0.3103, 0.9904], ["Nb", 0.8541, 0.3504, 0.1311], ["O", 0.1638, 0.4277, 0.4014], ["O", 0.5548, 0.9484, 0.9275], ["O", 0.4448, 0.2648, 0.4964], ["O", 0.0621, 0.8403, 0.5492], ["Nb", 0.0976, 0.4384, 0.259], ["Si", 0.6494, 0.9216, 0.422], ["O", 0.3169, 0.409, 0.9487], ["Si", 0.4893, 0.2556, 0.6226], ["Si", 0.6071, 0.4296, 0.7515], ["O", 0.6105, 0.2059, 0.6082], ["O", 0.4147, 0.9303, 0.2227], ["O", 0.3407, 0.6423, 0.37], ["O", 0.5533, 0.0588, 0.122], ["O", 0.8034, 0.6264, 0.357], ["O", 0.9829, 0.6618, 0.6251], ["O", 0.4964, 0.7456, 0.1307], ["O", 0.7149, 0.3675, 0.6994], ["Si", 0.5284, 0.6225, 0.1636], ["Si", 0.0646, 0.0595, 0.1459], ["O", 0.6002, 0.5615, 0.7375], ["O", 0.9815, 0.1074, 0.2329], ["O", 0.6415, 0.6603, 0.4858], ["O", 0.4332, 0.0493, 0.4845], ["O", 0.3397, 0.2329, 0.0792], ["Si", 0.6858, 0.6872, 0.3631], ["O", 0.1403, 0.6414, 0.4771], ["Si", 0.3647, 0.1461, 0.8113], ["Nb", 0.3586, 0.9509, 0.5789], ["O", 0.7961, 0.642, 0.1025], ["Si", 0.0903, 0.7182, 0.5778], ["O", 0.1911, 0.5631, 0.2223], ["Si", 0.2183, 0.6883, 0.792], ["O", 0.3043, 0.825, 0.5017], ["O", 0.7068, 0.3659, 0.4867], ["O", 0.9953, 0.3159, 0.2335], ["O", 0.2719, 0.5677, 0.8098], ["Si", 0.392, 0.8273, 0.1406], ["O", 0.8946, 0.3211, 0.3995], ["O", 0.1842, 0.116, 0.1635], ["Si", 0.5003, 0.0315, 0.2413], ["O", 0.7289, 0.9958, 0.4972], ["O", 0.9253, 0.2869, 0.0075], ["O", 0.119, 0.2211, 0.6305], ["O", 0.977, 0.4935, 0.1383], ["Si", 0.2239, 0.4559, 0.8669], ["O", 0.9627, 0.8799, 0.3615], ["O", 0.372, 0.0227, 0.8536], ["O", 0.5148, 0.7415, 0.851], ["Nb", 0.8237, 0.4448, 0.4146], ["O", 0.584, 0.5536, 0.0649], ["O", 0.8194, 0.2361, 0.2152], ["Si", 0.404, 0.1629, 0.4205], ["O", 0.4151, 0.1672, 0.6888], ["O", 0.1903, 0.3688, 0.7731], ["O", 0.4459, 0.1418, 0.2962], ["O", 0.2397, 0.0319, 0.6067], ["Si", 0.6193, 0.681, 0.7966], ["O", 0.2026, 0.709, 0.6557], ["O", 0.6065, 0.4185, 0.8827], ["Si", 0.5833, 0.7426, 0.5718], ["O", 0.2854, 0.5231, 0.5557], ["O", 0.2942, 0.7513, 0.1913], ["O", 0.1222, 0.0037, 0.4317], ["O", 0.8473, 0.1259, 0.3805]]}, "structure_after_r2scan": {"lattice_angstrom": [[12.605, 0.038, -0.258], [0.038, 12.065, -0.153], [-0.258, -0.153, 12.067]], "sites_fractional": [["Si", 0.7841, 0.9088, 0.0744], ["O", 0.8718, 0.4975, 0.559], ["O", 0.5018, 0.3689, 0.6883], ["O", 0.3799, 0.8713, 0.0182], ["Si", 0.1632, 0.5095, 0.5009], ["Nb", 0.427, 0.8764, 0.8687], ["O", 0.7405, 0.0264, 0.0211], ["O", 0.1102, 0.5065, 0.9386], ["Si", 0.603, 0.4219, 0.0182], ["Si", 0.9677, 0.8657, 0.2333], ["Si", 0.6168, 0.9844, 0.0388], ["O", 0.43, 0.8951, 0.6965], ["O", 0.1343, 0.2621, 0.0149], ["O", 0.4235, 0.2388, 0.8885], ["O", 0.0469, 0.211, 0.4078], ["Si", 0.0253, 0.587, 0.8724], ["Si", 0.7121, 0.281, 0.5934], ["O", 0.2002, 0.3308, 0.2081], ["Si", 0.3053, 0.6231, 0.2287], ["Si", 0.9736, 0.5347, 0.6342], ["O", 0.9388, 0.0158, 0.5477], ["Si", 0.0253, 0.2053, 0.9641], ["O", 0.2391, 0.1705, 0.8033], ["O", 0.6041, 0.6229, 0.2767], ["O", 0.0368, 0.2089, 0.8304], ["O", 0.7183, 0.3754, 0.0596], ["O", 0.0215, 0.0824, 0.0181], ["O", 0.9268, 0.6323, 0.9384], ["O", 0.592, 0.0008, 0.3333], ["O", 0.4662, 0.6874, 0.5721], ["O", 0.9691, 0.7318, 0.2125], ["O", 0.6628, 0.8718, 0.1017], ["O", 0.0791, 0.4734, 0.5884], ["Si", 0.2142, 0.2305, 0.1191], ["O", 0.6439, 0.7554, 0.6893], ["O", 0.0974, 0.6919, 0.8363], ["O", 0.4113, 0.5586, 0.1876], ["O", 0.7001, 0.8169, 0.3524], ["O", 0.9725, 0.5173, 0.7656], ["Si", 0.9365, 0.2074, 0.3112], ["Si", 0.8334, 0.0847, 0.5016], ["O", 0.7203, 0.6692, 0.8845], ["O", 0.5023, 0.3521, 0.0569], ["O", 0.9893, 0.5308, 0.3357], ["Si", 0.14, 0.2446, 0.7627], ["Si", 0.817, 0.6889, 0.9759], ["O", 0.0654, 0.9222, 0.1715], ["Nb", 0.1494, 0.1503, 0.4939], ["Nb", 0.8953, 0.5964, 0.2229], ["Si", 0.0169, 0.9375, 0.4754], ["O", 0.8042, 0.4523, 0.2525], ["O", 0.5723, 0.8638, 0.5084], ["O", 0.2689, 0.1823, 0.4137], ["O", 0.837, 0.8215, 0.9888], ["O", 0.8081, 0.191, 0.5846], ["Nb", 0.329, 0.6698, 0.5131], ["O", 0.2962, 0.7877, 0.8368], ["O", 0.8586, 0.919, 0.1842], ["Si", 0.3925, 0.3105, 0.9972], ["Nb", 0.8552, 0.346, 0.1265], ["O", 0.1615, 0.4295, 0.3942], ["O", 0.5552, 0.954, 0.9242], ["O", 0.4405, 0.2623, 0.4954], ["O", 0.07, 0.8474, 0.5571], ["Nb", 0.0961, 0.4392, 0.2483], ["Si", 0.6515, 0.9226, 0.4211], ["O", 0.3108, 0.4115, 0.9622], ["Si", 0.49, 0.2507, 0.6214], ["Si", 0.6044, 0.4275, 0.7537], ["O", 0.6084, 0.2033, 0.6027], ["O", 0.419, 0.9262, 0.2281], ["O", 0.3359, 0.6402, 0.3643], ["O", 0.5476, 0.0588, 0.1243], ["O", 0.8023, 0.6256, 0.3577], ["O", 0.9906, 0.6668, 0.6181], ["O", 0.4991, 0.7411, 0.1346], ["O", 0.7091, 0.3673, 0.7009], ["Si", 0.5265, 0.6153, 0.1653], ["Si", 0.0649, 0.0547, 0.1454], ["O", 0.5968, 0.56, 0.7399], ["O", 0.9895, 0.1074, 0.2342], ["O", 0.6492, 0.6612, 0.4881], ["O", 0.4251, 0.0439, 0.4777], ["O", 0.3345, 0.2302, 0.0802], ["Si", 0.6865, 0.6846, 0.3637], ["O", 0.1427, 0.6459, 0.4733], ["Si", 0.3643, 0.1478, 0.8081], ["Nb", 0.3558, 0.9528, 0.5773], ["O", 0.799, 0.636, 0.0969], ["Si", 0.0964, 0.7219, 0.5775], ["O", 0.1943, 0.5593, 0.2094], ["Si", 0.2193, 0.691, 0.7967], ["O", 0.2979, 0.8238, 0.5023], ["O", 0.7055, 0.3624, 0.4842], ["O", 0.9943, 0.3173, 0.2344], ["O", 0.2671, 0.5678, 0.8196], ["Si", 0.3974, 0.8236, 0.1397], ["O", 0.8942, 0.3235, 0.4018], ["O", 0.1838, 0.1081, 0.1601], ["Si", 0.4989, 0.0317, 0.2429], ["O", 0.7372, 0.995, 0.4935], ["O", 0.925, 0.2798, 0.0024], ["O", 0.1187, 0.2256, 0.6304], ["O", 0.9684, 0.4877, 0.1313], ["Si", 0.2182, 0.4606, 0.8799], ["O", 0.9632, 0.8786, 0.367], ["O", 0.3721, 0.0239, 0.8505], ["O", 0.5172, 0.742, 0.8518], ["Nb", 0.816, 0.4417, 0.4171], ["O", 0.5835, 0.5467, 0.0676], ["O", 0.828, 0.2309, 0.2118], ["Si", 0.3962, 0.1604, 0.4166], ["O", 0.4196, 0.1631, 0.6879], ["O", 0.1772, 0.3716, 0.786], ["O", 0.4398, 0.1422, 0.2933], ["O", 0.2436, 0.0381, 0.6061], ["Si", 0.6187, 0.6822, 0.7981], ["O", 0.2041, 0.7072, 0.6593], ["O", 0.6026, 0.4117, 0.885], ["Si", 0.5852, 0.7446, 0.5692], ["O", 0.2843, 0.524, 0.5523], ["O", 0.3, 0.7472, 0.1795], ["O", 0.1151, 0.0082, 0.4352], ["O", 0.8583, 0.1241, 0.3815]]}, "run_times": ["r²SCAN and HSE06 on the channel's crystal in our DFT code (4 atoms): 11 s on 16 vCPUs (Intel Xeon).", "melt, quench and vibrations of the glass with PET-MAD, 6 runs (124 atoms): 2,899 to 3,081 s each on 4 vCPUs (AMD EPYC).", "r²SCAN relaxation of the glass in our DFT code, 6 runs (124 atoms): 140 to 520 s each on 16 vCPUs (AMD EPYC, Intel Xeon).", "levels of the glass in our DFT code, once with HSE06 and twice with dielectric-dependent PBE0, 6 runs (124 atoms): 265 to 949 s each on 16 vCPUs (AMD EPYC, Intel Xeon).", "melt and quench of the insulator on the channel with PET-MAD, 10 runs (301 atoms): 733 to 3,755 s each on 16 vCPUs (AMD EPYC, Intel Xeon).", "r²SCAN relaxation of the stack in our DFT code, 10 runs (391 atoms): 423 to 1,255 s each on 16 vCPUs (AMD EPYC, Intel Xeon)."]}